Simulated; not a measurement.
{"formula": "Zr2Ru4Ga3", "space_group": "C2/m", "property": "magnetic ground state among collinear orders", "method": {"name": "r²SCAN", "program": "dft", "known_error": "On metals with no moment on V to Ni or in an f shell in our tests, it told rightly whether a magnet has a net moment or is an antiferromagnet in 4 of 7, gave moments to 7 of 18 that have no magnetic order, and made weak magnets' moments several times too large. Its competing phases and elements may have used any of our builds. Put on one zero, their energies agreed within 0.13 meV per atom in nine of ten, but about one magnetic run in fifty ended in another state."}, "notes": ["The moments are spins alone, and a site's is that within a sphere whose radius is about 0.4 of its atom's shortest bond.", "A label such as Ru1 counts that element's sites, in the structure's order.", "The polarisation is averaged over about 0.1 eV."], "caution": "Some of these results are doubtful; see the notes after them.", "structure": {"cell": {"a": 7.997, "b": 4.354, "c": 8.061, "beta": 97.01}, "sites": [["Zr", "4i", 0.3112, 0, 0.7744], ["Ru", "4i", 0.039, 0, 0.3507], ["Ru", "4i", 0.349, 0, 0.1075], ["Ga", "2a", 0, 0, 0], ["Ga", "4i", 0.3595, 0, 0.4223]], "relaxed_in": "r²SCAN", "starting_structure": "a calculated one from the Alexandria database"}, "values": {"magnetic_order": "ferromagnetic", "kind_of_order_is_decided_in_this_method": false, "net_moment_μB_per_formula_unit": 0.32, "magnetisation_T": 0.027, "site_moments_μB": {"Ru1": 0.15}, "spin_polarisation_at_fermi_level_percent": 51, "list_of_orders": [{"order": "parallel spins", "energy_meV_per_magnetic_atom": 0}, {"order": "no moments", "energy_meV_per_magnetic_atom": 2.7}]}, "ground_state": {"method": "r²SCAN", "program": "dft", "energy_above_hull_meV_per_atom": 65}, "notes_on_the_results": {"notes": ["By their coarse meshes of k-points, the list's energies can be several meV off.", "The magnetic order is undecided, since the lowest states are too close to rank with confidence. One of them has no moments, and the values are for another. DFT often gives a metal weak moments that the real one lacks, so this one's may not be real.", "No state is clearly lower than this one, of those found from 13 collinear starts. The list's distances and energies, per magnetic atom, are from rougher runs with fewer k-points, on the structure relaxed from parallel spins. With the two compared states relaxed and with the full k-points, the best other state lies 1.5 meV per magnetic atom higher. One rougher run, whose opposed spins are slight within the atomic spheres, ended 2.2 meV per magnetic atom above parallel spins, and isn't counted among the other states. The atoms that count as magnetic here are half of the Ru."]}}